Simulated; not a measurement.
{"formula": "LuPS4", "space_group": "P2_1/c", "property": "one free layer's structure and bands, and the energy to peel it off the crystal", "method": {"name": "r²SCAN+rVV10, with HSE06 for the gap that is marked so", "program": "dft", "known_error": "In our tests its exfoliation energies lay within the wide scatter of measurements for three crystals and 35% under the one measurement for a fourth, the gaps of 11 monolayers were on average a fifth narrower than tunnelling spectra give on a substrate (which itself narrows them), and the ionisation energies of three dichalcogenides were within 0.15 eV of the usual values on a substrate, so that with the narrow gaps their affinities came out 0.4 to 0.6 eV too large, while wide-gap BN's ionisation energy was 1.5 eV too small. Those tests were all without HSE06."}, "notes": ["The layer's values leave out spin–orbit coupling.", "The shortest contact between the crystal's layers is S–S.", "The layer was relaxed with about 14 Å of vacuum between its images, keeping its symmetry, and wasn't tested for distortions or unstable vibrations. Its cell is converged to about 0.3% by its stress, with any steps made between relaxations in fixed cells.", "The space group and the ground state are the bulk crystal's, as are the sizes of the errors in the later notes, though their warnings about the method hold for the layer too.", "The remaining notes are on the crystal's structure and ground state.", "The gap in r²SCAN+rVV10 is typically 20 to 30% too narrow, by our tests."], "caution": "Some of these results are doubtful; see the notes after them.", "values": {"exfoliation_energy_meV_per_Å2": 15.0, "exfoliation_energy_meV_per_atom": 50, "layer_band_gap_eV": 2.67, "layer_gap_is_direct": true, "layer_valence_top_at": "Γ", "layer_conduction_bottom_at": "Γ", "layer_band_gap_hse06_eV": 3.38, "layer_ionisation_energy_eV": 6.77, "layer_electron_affinity_eV": 4.1, "layer_magnetic_order": "none", "layer_thickness_between_outermost_nuclei_Å": 5.13, "layer_strain_when_freed_percent": {"least": -0.2, "greatest": 0.2}, "layer_spacing_in_the_crystal_Å": 6.86, "shortest_contact_between_layers_Å": 3.61}, "structure": {"free_layer": {"layer_group_in_its_standard_setting": "p2_1/b11", "cell": {"a": 6.44, "b": 12.436, "gamma": 90.0}, "columns": ["element", "x", "y", "height_Å"], "atoms": [["Lu", 0.6818, 0.1449, -0.408], ["Lu", 0.8182, 0.6449, -0.408], ["Lu", 0.1818, 0.3551, 0.408], ["Lu", 0.3182, 0.8551, 0.408], ["P", 0.7311, 0.3958, -1.384], ["P", 0.7689, 0.8958, -1.384], ["P", 0.2311, 0.1042, 1.384], ["P", 0.2689, 0.6042, 1.384], ["S", 0.7463, 0.525, -2.564], ["S", 0.7537, 0.025, -2.564], ["S", 0.5461, 0.7813, -1.754], ["S", 0.9539, 0.2813, -1.754], ["S", 0.0379, 0.8082, -1.622], ["S", 0.4621, 0.3082, -1.622], ["S", 0.2312, 0.5597, -0.594], ["S", 0.2688, 0.0597, -0.594], ["S", 0.7312, 0.9403, 0.594], ["S", 0.7688, 0.4403, 0.594], ["S", 0.5379, 0.6918, 1.622], ["S", 0.962, 0.1918, 1.622], ["S", 0.0461, 0.7187, 1.754], ["S", 0.4539, 0.2187, 1.754], ["S", 0.2463, 0.975, 2.564], ["S", 0.2537, 0.475, 2.564]], "relaxed_in": "r²SCAN+rVV10"}, "bulk_crystal": {"cell": {"a": 8.128, "b": 6.43, "c": 12.464, "beta": 122.48}, "sites": [["Lu", "4e", 0.0608, 0.1761, 0.1662], ["P", "4e", 0.2009, 0.2272, 0.4661], ["S", "4e", 0.0871, 0.7332, 0.5894], ["S", "4e", 0.2346, 0.5439, 0.8917], ["S", "4e", 0.2547, 0.0522, 0.8696], ["S", "4e", 0.3738, 0.2458, 0.6556]], "relaxed_in": "r²SCAN+rVV10", "starting_structure": "a measured one from the Crystallography Open Database"}}, "ground_state": {"method": "r²SCAN+rVV10", "program": "dft", "energy_above_hull_meV_per_atom": 0, "magnetic_order": "none"}, "notes_on_the_results": {"notes": ["Where the edges lie is less sure than the gap, since other valleys may come close.", "In HSE06, by the DFT code, at the same positions and without spin–orbit coupling, the layer's gap is 3.38 eV, direct or nearly so. The crystal's gap in HSE06 is 3.13 eV."]}, "run_times": {"this_property": ["r²SCAN+rVV10 single point, 12 runs (24 atoms, 32 k-points): 11 to 13 s each on 16 vCPUs (AMD EPYC), summing to 2.4 min.", "r²SCAN+rVV10 single point, 2 runs (24 atoms, 8 k-points, cell with vacuum): 43 to 54 s each on 4 vCPUs (AMD EPYC).", "r²SCAN+rVV10 relaxation in a fixed cell, 4 runs (24 atoms, 8 k-points, cell with vacuum): from 19 s (5 steps) to 22 s (6 steps) on 16 vCPUs (AMD EPYC), summing to 84 s.", "r²SCAN+rVV10 single point with band energies, 2 runs (24 atoms, 8 k-points, cell with vacuum): 21 s (bands at 12 k-points) and 29 s (bands at 32 k-points) on 16 vCPUs (AMD EPYC).", "HSE06 single point with band energies (24 atoms, 4 k-points, bands at 1 k-point, cell with vacuum): 29 s on 32 vCPUs (AMD EPYC).", "HSE06 single point with band energies (24 atoms, 18 k-points, bands at 1 k-point): 34 s on 16 vCPUs (AMD EPYC).", "Together these used 1.7 vCPU-hours."]}}